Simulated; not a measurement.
{"formula": "LaAs3", "space_group": "C2/m", "property": "orbital make-up of the electronic states", "method": {"name": "r²SCAN, with Löwdin's projections of the states", "program": "our DFT code", "known_error": "In our tests on 61 crystals, our DFT code and VASP agreed within 0.05 eV on a centre and 1 point on a share nine times in ten, but another choice of orbitals often changes a share by 10 to 60% of itself, and typically moves a centre by 0.1 eV, or by 0.3 for an early metal's d and 0.7 for a metal's p."}, "notes": ["Our DFT code projects the states on free atoms' orbitals, made orthogonal by Löwdin's method, and our own script averages over energy, so counts and shares are approximate.", "A shell's centre is the mean energy of the middle 80% of its filled states, over all its element's atoms, and its marks are the means around their 10% and 90% points. Its count includes its share of the bonds, so a formally empty shell has one too.", "Energies are from the Fermi level, and states are counted down to −12 eV, or −17 for La 5d, As 4s and As 4p. A shell may have gaps between its marks, so its centre is a mean and needn't be a level. Weight in a distant band can pull a mark far out, and the centre too.", "Densities of states are of both spins, and are converged to about 5%, except beside narrow peaks and in dips. Those at the Fermi level are averaged over about 0.1 eV, so beside a steep edge they take in its tail.", "The rest of the states lies in shells that aren't named, such as most elements' outer s, or in no orbital, as between the atoms. Most metals' empty p shells aren't projected on, so their neighbours' counts and shares take in part of that weight.", "The d shell of La is wide enough to take in part of the neighbours' states, so its weight in the filled states and at the Fermi level can be too high.", "The f shell of La is empty in the free atom, so its count is mixed in from other states, and its weight in the filled states and at the Fermi level depends much on the projection."], "structure": {"cell": {"a": 9.477, "b": 7.643, "c": 5.586, "beta": 110.27}, "sites": [["La", "4i", 0.1697, 0, 0.3257], ["As", "4i", 0.4956, 0, 0.7743], ["As", "8j", 0.1309, 0.2129, 0.7876]], "relaxed_in": "r²SCAN", "starting_structure": "a calculated one from the Alexandria database"}, "values": {"filled_shells": {"La 5d": {"electrons_per_atom": 2.0, "centre_eV": null, "lower_mark_eV": null, "upper_mark_eV": -0.8}, "La 4f": {"electrons_per_atom": 0.2, "centre_eV": -1.89, "lower_mark_eV": -5.5, "upper_mark_eV": -0.2}, "As 4s": {"electrons_per_atom": 1.6, "centre_eV": -11.12, "lower_mark_eV": -13.7, "upper_mark_eV": -6.3}, "As 4p": {"electrons_per_atom": 3.3, "centre_eV": -3.51, "lower_mark_eV": -7.5, "upper_mark_eV": -1.4}}, "states_at_the_fermi_level_per_eV_per_atom": 0.31, "mean_states_per_eV_per_atom_in_ranges_from_the_fermi_level": {"−1.5 to 0 eV": 0.24, "−0.3 to 0 eV": 0.32, "0 to 0.3 eV": 0.34, "0 to 1.5 eV": 0.58}, "shares_at_the_fermi_level_percent": {"As 4p": 52, "La 5d": 29, "As 4s": 8, "La 4f": 7, "the rest": 4}, "states_at_the_fermi_level_per_eV_per_atom_of_its_element": {"La 5d": 0.36, "La 4f": 0.09, "As 4s": 0.032, "As 4p": 0.22}}, "ground_state": {"method": "r²SCAN", "program": "our DFT code", "energy_above_hull_meV_per_atom": 92, "magnetic_order": "none"}, "notes_on_the_results": {"notes": ["Part of La 5d lies far down, among the s bands, which pull its lower mark down to −10.7 eV, and can pull its centre too, which comes out at −3.52 eV, so neither is given as a value.", "Within 1.5 eV of the Fermi level the density of states, per eV and atom and averaged over about 0.1 eV, is highest (0.91) at the upper end of that range. Within 1.5 eV of the Fermi level it is lowest (0.14) at −0.90 eV."]}, "run_times": {"this_property": ["Our DFT code, r²SCAN single point with density of states (8 atoms, 252 k-points, 1,872-point k-mesh for the density of states): 43 s on 16 vCPUs (Intel Xeon)."]}}